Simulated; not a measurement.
{"formula": "C11H11ClN2O", "space_group": "P2_1", "property": "spin–orbit splittings at the band edges", "method": {"name": "r²SCAN with spin–orbit coupling", "program": "dft", "known_error": "In our tests on 11 semiconductors with no atom heavier than tellurium, r²SCAN's split-off energies were typically 5% under the measured ones (in Carrier and Wei, arXiv:cond-mat/0403409), while its gaps are usually too narrow, and its spin splittings have had only one test against measurement (Sakano et al., arXiv:1205.3005)."}, "notes": ["The bands, and so the gap, were made self-consistent with spin–orbit coupling, with no atom moved.", "Coordinates of k are in the reciprocal axes of the conventional cell.", "The remaining notes are on the crystal's structure and ground state.", "In a crystal of molecules, the gap in r²SCAN+rVV10 was typically 35 to 45% narrower than by G₀W₀ in our tests."], "values": {"r²SCAN_gap_without_the_coupling_eV": 2.86, "r²SCAN_gap_with_the_coupling_eV": 2.86, "valence_top_at": "near k = (0.5, 0, −0.33)", "conduction_bottom_at": "zone-boundary point k = (0.5, 0, 0)", "valence_spin_splitting_meV": 1, "conduction_spin_splitting_meV": 0, "conduction_spin_splitting_coefficient_α_eV_Å": "under 0.05"}, "structure": {"cell": {"a": 6.5, "b": 6.692, "c": 11.423, "beta": 96.3}, "sites": [["C", "2a", 0.0527, 0, 0.0051], ["C", "2a", 0.1136, 0.0103, 0.8926], ["C", "2a", 0.1714, 0.6023, 0.5408], ["C", "2a", 0.1872, 0.0692, 0.0991], ["C", "2a", 0.3065, 0.0877, 0.8726], ["C", "2a", 0.3602, 0.09, 0.7485], ["C", "2a", 0.3796, 0.1482, 0.0826], ["C", "2a", 0.3758, 0.612, 0.3882], ["C", "2a", 0.3999, 0.5992, 0.592], ["C", "2a", 0.4382, 0.1565, 0.9693], ["C", "2a", 0.4333, 0.6143, 0.273], ["H", "2a", 0.0121, 0.9549, 0.8182], ["H", "2a", 0.0968, 0.4395, 0.9798], ["H", "2a", 0.0537, 0.6303, 0.3588], ["H", "2a", 0.0853, 0.7174, 0.5822], ["H", "2a", 0.0969, 0.457, 0.5501], ["H", "2a", 0.3118, 0.6376, 0.202], ["H", "2a", 0.3422, 0.0687, 0.5201], ["H", "2a", 0.4359, 0.4767, 0.6538], ["H", "2a", 0.4455, 0.7406, 0.6351], ["H", "2a", 0.4121, 0.7201, 0.0425], ["H", "2a", 0.4811, 0.204, 0.1568], ["O", "2a", 0.2134, 0.0642, 0.667], ["N", "2a", 0.184, 0.6485, 0.4168], ["N", "2a", 0.5036, 0.5732, 0.486], ["Cl", "2a", 0.11, 0.0573, 0.2396]], "relaxed_in": "r²SCAN+rVV10", "starting_structure": "a measured one from the Crystallography Open Database"}, "ground_state": {"method": "r²SCAN+rVV10", "program": "dft", "energy_above_hull_meV_per_atom": 230, "magnetic_order": "none"}, "notes_on_the_results": {"notes": ["Without the coupling, neither edge is a threefold level that lies clear of the other bands, so no split-off energy is given.", "Spins at the valence edge: the band's two branches lie within 1 meV of each other. The edge lies 0.092 Å⁻¹ from the zone-boundary point k = (0.5, 0, −0.5), where time reversal makes them meet, and 2.5 meV higher than the band there. That is more than the splitting, so the edge has been moved by something else, and no linear coefficient describes it.", "Spins at the conduction edge: the band's two branches lie within 1 meV of each other. Near the zone-boundary point k = (0.5, 0, 0) they have no splitting that is linear in k, or one with a coefficient under 0.05 eV Å.", "The remaining notes are on the crystal's structure and ground state.", "Its volume ends 7% smaller than in the measured structure from which it began. The calculation leaves out thermal and zero-point expansion."]}, "run_times": {"this_property": ["r²SCAN single point, 2 runs (52 atoms): 9 s (24 k-points) and 19 s (90 k-points) on 16 vCPUs.", "r²SCAN single point with band energies, 3 runs (52 atoms, 24 k-points): from 10 s (bands at 11 k-points) to 24 s (bands at 76 k-points) on 16 vCPUs (AMD EPYC), summing to 52 s.", "r²SCAN+SOC single point with band energies (52 atoms, 24 k-points, with a search for the band edges over many further k-points): 2.0 min on 16 vCPUs (AMD EPYC).", "Together these used 53 vCPU-minutes."]}}